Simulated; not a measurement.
{"formula": "Mn2Ru3Ga", "space_group": "Cmmm", "property": "Bader charges", "method": {"name": "r²SCAN, with Bader's analysis of the density", "program": "our DFT code", "known_error": "In our tests on over 100 crystals, our DFT code's and VASP's mean charges of an element differed by 0.01 e in the median, and by about 0.3 e at most, in perchlorates, where our DFT code's match a calculation with all the electrons."}, "notes": ["Sites are numbered by element in the order of the structure's list, and are given only where an element's atoms differ by 0.05 e or more.", "A Bader charge is not an oxidation state: in a salt it's usually smaller, and in an alloy it also counts how the atoms share the space.", "Our own script averages the atoms' charges, and gives any maximum of the density on a bond between two like atoms of a non-metal or metalloid to those atoms.", "Electrons between the atoms, as in an electride, count as an atom's unless the density has a maximum there.", "The remaining notes are on the crystal's structure and ground state.", "r²SCAN can give a metal moments that are too large, or that the real one lacks, and can choose the wrong order.", "r²SCAN's large moments on Mn made several metals' volumes over 5% too large in our tests."], "values": {"mean_charges_e": {"Mn": 0.72, "Ru": -0.62, "Ga": 0.43}, "charges_of_unlike_sites_e": {"Ru1": -0.59, "Ru2": -0.64}, "mean_basin_volumes_Å3": {"Mn": 10.0, "Ru": 16.4, "Ga": 11.1}}, "structure": {"cell": {"a": 4.21, "b": 12.629, "c": 3.019}, "sites": [["Mn", "4i", 0, 0.3319, 0], ["Ru", "2c", 0.5, 0, 0.5], ["Ru", "4j", 0, 0.1673, 0.5], ["Ga", "2a", 0, 0, 0]], "relaxed_in": "r²SCAN", "starting_structure": "a calculated one from the Alexandria database"}, "ground_state": {"method": "r²SCAN", "program": "our DFT code", "energy_above_hull_meV_per_atom": 31, "magnetic_order": "antiferromagnetic"}, "run_times": {"this_property": ["Our DFT code, r²SCAN single point with Bader charges (12 atoms, 540 k-points, spin-polarised): 27 s on 16 vCPUs (AMD EPYC)."]}}